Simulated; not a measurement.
{"material": "amorphous SiO₂/largely crystalline HfO₂ with an oxide layer of 50% Bi and 50% Rb", "family": "dipole layers between amorphous silica and largely crystalline hafnia", "design": {"dopant": "Rb", "codopant": "Bi", "share": 50}, "added_cations_1e14_per_cm2": {"Bi": 3.63, "Rb": 3.63}, "method": "Learned potentials made this structure. NEP89 quenched the two films, and PET-MAD relaxed them, and then, with every mass set to 25 u, melted the middle of the stack at 5000 K, held it at 3200 K for 4.5 ps, cooled it to 1400 K in 9 ps and then to 100 K, and relaxed it. r²SCAN at 500 eV (PAW, Γ point, dipole correction) then relaxed it for up to 12 steps, towards 0.12 eV/Å. Atoms tagged 0 stayed where the potentials put them, and those tagged 2 moved as one body. The undoped stacks' and crystalline oxides' values were calculated beforehand in the DFT code, with the same PAW files. A threshold shift is the vacuum step of a blank, which is the same stack with a layer of HfO₂, less this stack's.", "check_against_measurements": "This method missed its check: for six elements, differences between mean shifts were 0.32 V off, where 0.25 was allowed and predicting no change gives 0.44. That supports a large change's direction, and not its size. The other quantities are unchecked. No measured shift was compared for Bi. No measured shift was compared for Rb.", "limits": "There is no silicon channel, gate metal or fixed charge, and the layer was put at the interface by hand. The potentials have no explicit long-range electrostatics. PET-MAD's energies favour large dipoles more than r²SCAN's do, so it probably exaggerates differences between layers. The slab's free faces can set its gap. The melt's height is fixed by an assumed volume for each oxide, which the added thickness mostly repeats.", "note": "This is one small glass. Its step scatters from glass to glass by 0.6 to 1.2 V, depending on the layer, so only the mean of many is a prediction. A state's shares are as the DFT code divides it among the atoms, and another division would give other shares.", "zero_of_the_shifts": "The blank only adds HfO₂ to HfO₂, which should shift nothing, yet its vacuum step lies 0.26 ± 0.05 V from that of the stack with no layer, for an unknown cause. So the zero of these shifts is unsure by about that much, and those from the blank were mostly more negative than the measured ones.", "threshold_shift_of_all_cells_V": {"mean": -1.422, "standard_error": 0.084, "cells": 125, "mean_from_the_stack_with_no_layer": -1.171}, "r2SCAN": {"vacuum_step_hafnia_less_silica_eV": -0.233, "slab_gap_eV": 3.65, "highest_filled_state_shares": {"Si": 0.01, "O": 0.92, "Hf": 0.01, "Rb": 0.0, "Bi": 0.06}, "lowest_empty_state_shares": {"Si": 0.04, "O": 0.45, "Hf": 0.02, "Rb": 0.02, "Bi": 0.46}, "threshold_shift_V": -1.849, "largest_force_left_eV_per_angstrom": 0.17, "dopants": {"Bi": {"effective_coordination_number": 3.65, "oxygen_bond_angstrom": 2.184, "share_of_its_oxygens_on_Si": 0.67, "share_of_its_oxygens_on_Hf": 0.33}, "Rb": {"effective_coordination_number": 5.87, "oxygen_bond_angstrom": 3.012, "share_of_its_oxygens_on_Si": 0.54, "share_of_its_oxygens_on_Hf": 0.58}}, "Si_O_Si_bridges": 42, "oxygens_on_one_Si": 12, "O_O_bonds": 0}, "structure_from_the_learned_potentials": {"cell_angstrom": [10.5, 10.5, 29.0], "elements": "Si Si Si O O Si O Si O O O O O Si O Si O Si O O O Si O O Si O O O O O Si Si Si O Si Si O Si O O O O Si O Si O O O O O Si Si O O O Si Si O O O Si O O Si O O O O O O O O Hf O O O Hf O O O O O O O O O O O Hf Hf O O O O Hf O Hf Hf Hf Hf Hf O O O O Hf O Hf O Hf Hf O O O O Hf O O Hf O Hf Hf Hf O O Hf Hf O Hf Hf O O O O Hf O O O O O O O O O Rb O O O O O Bi Bi O O Bi Bi Rb O Rb Rb", "tags": "1000001001111010101000100000111111001100000110100011111111101111011010001222122122122221111112211121212112121222112111222112211122122121112212211111111111111111", "positions_angstrom": [[4.507, 5.515, 11.43], [4.351, 6.326, 8.59], [2.448, 8.462, 7.741], [2.838, 4.144, 5.901], [7.627, 9.33, 5.044], [5.653, 1.527, 7.491], [5.215, 0.689, 8.789], [7.677, 0.293, 5.738], [6.146, 0.677, 6.171], [0.493, 4.324, 12.294], [5.663, 6.62, 11.75], [3.855, 6.219, 10.11], [3.846, 0.593, 12.702], [7.079, 5.138, 5.844], [8.053, 7.85, 11.909], [1.261, 4.443, 6.151], [2.17, 4.142, 10.181], [0.442, 7.311, 6.092], [4.494, 9.546, 10.752], [1.574, 8.473, 6.358], [0.241, 3.421, 5.35], [9.214, 2.897, 5.666], [10.335, 1.915, 12.53], [8.537, 1.519, 5.007], [8.112, 7.9, 5.674], [5.745, 7.101, 8.432], [7.882, 7.853, 7.294], [10.353, 6.924, 7.543], [10.269, 3.428, 10.014], [9.354, 10.064, 11.781], [0.148, 7.391, 9.066], [8.553, 9.012, 10.846], [7.279, 6.478, 11.48], [0.402, 5.997, 9.843], [7.291, 6.694, 8.284], [4.309, 4.074, 6.58], [4.956, 8.81, 13.414], [6.314, 10.068, 17.705], [3.362, 9.729, 8.089], [4.557, 2.524, 6.892], [8.149, 4.062, 5.282], [8.451, 0.153, 7.156], [8.473, 1.536, 8.024], [9.583, 8.297, 9.82], [3.971, 10.417, 9.46], [7.405, 5.312, 7.435], [1.486, 8.318, 9.052], [3.285, 7.091, 7.656], [7.002, 2.208, 8.094], [9.685, 7.836, 5.239], [5.015, 9.988, 12.335], [9.901, 3.186, 11.589], [7.677, 6.332, 9.857], [3.099, 5.295, 12.343], [0.11, 10.186, 14.069], [0.003, 0.313, 12.614], [2.691, 1.151, 11.728], [8.932, 1.238, 9.518], [1.444, 0.123, 11.862], [4.376, 4.826, 8.014], [2.071, 4.134, 11.802], [5.234, 4.082, 11.466], [2.489, 2.651, 12.297], [0.804, 4.482, 9.359], [0.984, 4.418, 7.771], [3.048, 1.075, 10.138], [6.419, 0.263, 12.479], [9.368, 2.627, 7.264], [6.35, 10.1, 16.072], [7.318, 6.586, 5.109], [1.026, 5.926, 5.513], [5.529, 4.662, 5.654], [3.79, 10.0, 19.821], [3.709, 6.46, 22.17], [6.196, 1.214, 23.929], [3.709, 9.96, 22.172], [5.892, 2.824, 19.678], [6.239, 6.461, 21.973], [0.992, 6.456, 21.994], [5.119, 4.722, 20.267], [6.195, 4.712, 23.927], [3.397, 1.207, 23.99], [5.58, 4.432, 14.826], [8.636, 8.208, 23.993], [0.951, 4.707, 23.95], [6.196, 8.217, 23.923], [8.966, 2.954, 22.178], [10.255, 4.616, 20.394], [8.913, 7.835, 18.123], [5.924, 6.586, 19.782], [4.909, 8.224, 20.326], [5.426, 5.965, 17.9], [8.317, 3.067, 11.649], [6.238, 9.967, 21.969], [2.248, 6.458, 23.573], [6.907, 1.036, 18.214], [1.372, 6.693, 19.88], [6.558, 5.273, 16.372], [10.083, 1.205, 22.473], [10.477, 9.69, 16.051], [7.489, 9.959, 23.557], [2.95, 6.693, 18.559], [0.993, 9.959, 21.992], [6.468, 6.964, 15.365], [2.207, 4.724, 19.918], [2.248, 2.956, 23.573], [2.262, 3.01, 18.063], [10.08, 4.705, 22.475], [9.008, 8.412, 16.097], [7.489, 6.458, 23.56], [2.248, 9.958, 23.574], [8.965, 9.956, 22.176], [10.199, 8.15, 20.354], [2.197, 0.763, 19.589], [6.24, 2.957, 21.97], [1.081, 2.91, 19.683], [7.318, 9.689, 10.126], [4.866, 1.197, 20.34], [7.488, 2.955, 23.559], [3.396, 8.208, 23.989], [4.827, 4.71, 22.454], [3.437, 4.613, 18.245], [9.084, 4.919, 18.838], [0.993, 2.952, 21.991], [3.711, 2.959, 22.174], [0.598, 9.988, 19.878], [8.487, 2.163, 17.449], [7.688, 3.454, 19.104], [4.826, 8.212, 22.451], [4.828, 1.21, 22.453], [7.151, 8.824, 18.332], [0.952, 8.209, 23.95], [8.635, 4.705, 23.991], [0.018, 6.442, 18.412], [10.082, 8.208, 22.475], [2.86, 5.286, 16.393], [7.885, 6.513, 19.553], [9.71, 1.041, 16.391], [0.952, 1.209, 23.95], [8.638, 1.204, 23.992], [10.256, 1.299, 20.297], [8.966, 6.457, 22.181], [3.395, 4.709, 23.988], [4.719, 9.974, 18.072], [0.992, 3.215, 15.648], [2.204, 8.672, 19.884], [10.253, 9.463, 18.107], [10.107, 3.245, 18.159], [7.756, 5.399, 12.584], [8.375, 5.973, 17.127], [6.559, 3.66, 13.152], [3.305, 7.346, 16.565], [1.551, 8.436, 16.014], [5.01, 3.306, 18.014], [6.946, 8.77, 14.522], [7.099, 1.302, 10.616], [4.4, 1.686, 15.925], [7.803, 3.502, 16.242], [9.715, 6.2, 14.584], [2.266, 8.002, 12.201]]}, "structure_after_r2SCAN": {"cell_angstrom": [10.5, 10.5, 29.0], "elements": "Si Si Si O O Si O Si O O O O O Si O Si O Si O O O Si O O Si O O O O O Si Si Si O Si Si O Si O O O O Si O Si O O O O O Si Si O O O Si Si O O O Si O O Si O O O O O O O O Hf O O O Hf O O O O O O O O O O O Hf Hf O O O O Hf O Hf Hf Hf Hf Hf O O O O Hf O Hf O Hf Hf O O O O Hf O O Hf O Hf Hf Hf O O Hf Hf O Hf Hf O O O O Hf O O O O O O O O O Rb O O O O O Bi Bi O O Bi Bi Rb O Rb Rb", "tags": "1000001001111010101000100000111111001100000110100011111111101111011010001222122122122221111112211121212112121222112111222112211122122121112212211111111111111111", "positions_angstrom": [[4.491, 5.558, 11.462], [4.351, 6.326, 8.59], [2.448, 8.462, 7.741], [2.838, 4.144, 5.901], [7.627, 9.33, 5.044], [5.653, 1.527, 7.491], [5.177, 0.736, 8.8], [7.677, 0.293, 5.738], [6.146, 0.677, 6.171], [0.422, 4.414, 12.24], [5.668, 6.662, 11.763], [3.873, 6.229, 10.11], [3.709, 0.669, 12.611], [7.079, 5.138, 5.844], [8.042, 7.896, 11.851], [1.261, 4.443, 6.151], [2.162, 4.213, 10.168], [0.442, 7.311, 6.092], [4.353, 9.568, 10.689], [1.574, 8.473, 6.358], [0.241, 3.421, 5.35], [9.214, 2.897, 5.666], [10.172, 2.02, 12.488], [8.537, 1.519, 5.007], [8.112, 7.9, 5.674], [5.745, 7.101, 8.432], [7.882, 7.853, 7.294], [10.353, 6.924, 7.543], [10.277, 3.438, 9.96], [9.16, 10.212, 11.65], [0.138, 7.418, 9.062], [8.474, 9.035, 10.757], [7.284, 6.5, 11.486], [0.357, 6.022, 9.837], [7.291, 6.694, 8.284], [4.309, 4.074, 6.58], [4.55, 8.798, 13.295], [5.774, 10.104, 17.425], [3.362, 9.729, 8.089], [4.557, 2.524, 6.892], [8.149, 4.062, 5.282], [8.451, 0.153, 7.156], [8.473, 1.536, 8.024], [9.569, 8.344, 9.784], [3.896, 10.478, 9.428], [7.405, 5.312, 7.435], [1.478, 8.33, 9.039], [3.285, 7.091, 7.656], [7.002, 2.208, 8.094], [9.685, 7.836, 5.239], [4.803, 9.986, 12.261], [9.812, 3.298, 11.519], [7.676, 6.326, 9.856], [3.05, 5.366, 12.332], [-0.089, 10.242, 13.906], [-0.159, 0.419, 12.48], [2.56, 1.229, 11.636], [8.92, 1.239, 9.511], [1.286, 0.227, 11.742], [4.376, 4.826, 8.014], [2.011, 4.222, 11.785], [5.222, 4.125, 11.484], [2.366, 2.712, 12.253], [0.798, 4.521, 9.35], [0.984, 4.418, 7.771], [2.962, 1.153, 10.057], [6.26, 0.136, 12.424], [9.368, 2.627, 7.264], [5.826, 9.969, 15.81], [7.318, 6.586, 5.109], [1.026, 5.926, 5.513], [5.529, 4.662, 5.654], [3.204, 10.307, 19.52], [3.103, 6.797, 21.847], [5.59, 1.55, 23.606], [3.103, 10.296, 21.849], [5.351, 3.195, 19.432], [5.632, 6.797, 21.65], [0.385, 6.793, 21.671], [4.539, 5.034, 19.941], [5.589, 5.048, 23.604], [2.79, 1.543, 23.667], [5.19, 4.426, 14.544], [8.03, 8.544, 23.67], [0.344, 5.043, 23.627], [5.59, 8.553, 23.6], [8.359, 3.29, 21.855], [9.715, 4.994, 20.077], [8.396, 8.049, 18.026], [5.434, 7.004, 19.465], [4.295, 8.568, 20.028], [4.788, 6.324, 17.708], [8.229, 3.23, 11.478], [5.632, 10.304, 21.646], [1.642, 6.794, 23.25], [6.518, 1.006, 17.827], [0.753, 6.922, 19.568], [5.88, 5.202, 16.266], [9.477, 1.542, 22.15], [9.97, 9.786, 15.843], [6.883, 10.295, 23.234], [2.336, 6.971, 18.304], [0.386, 10.295, 21.669], [5.561, 6.94, 15.302], [1.646, 5.007, 19.639], [1.641, 3.292, 23.25], [1.905, 3.268, 17.836], [9.474, 5.041, 22.152], [8.524, 8.466, 15.959], [6.882, 6.794, 23.237], [1.641, 10.294, 23.251], [8.359, 10.292, 21.853], [9.554, 8.426, 19.99], [1.592, 1.089, 19.29], [5.634, 3.293, 21.647], [0.6, 3.173, 19.375], [7.24, 9.665, 9.99], [4.28, 1.562, 19.98], [6.882, 3.291, 23.236], [2.79, 8.544, 23.666], [4.221, 5.046, 22.131], [2.961, 4.952, 18.022], [8.496, 5.055, 18.534], [0.387, 3.288, 21.668], [3.105, 3.295, 21.851], [0.014, 10.306, 19.586], [8.073, 2.21, 17.219], [7.216, 3.503, 18.896], [4.22, 8.548, 22.128], [4.222, 1.546, 22.13], [6.459, 8.813, 18.19], [0.346, 8.545, 23.627], [8.028, 5.041, 23.668], [-0.582, 6.652, 18.048], [9.475, 8.544, 22.152], [2.472, 5.588, 16.13], [7.378, 6.657, 19.331], [9.305, 1.21, 16.058], [0.346, 1.546, 23.627], [8.032, 1.54, 23.669], [9.66, 1.617, 19.971], [8.36, 6.794, 21.858], [2.789, 5.046, 23.665], [4.174, 10.195, 17.79], [0.789, 3.076, 15.356], [1.595, 8.989, 19.57], [9.578, 9.788, 17.872], [9.659, 3.468, 17.846], [7.742, 5.478, 12.656], [7.672, 5.994, 16.894], [6.557, 3.699, 13.161], [2.964, 7.645, 16.387], [1.063, 8.607, 15.878], [4.716, 3.767, 17.594], [6.461, 8.504, 14.415], [7.073, 1.245, 10.622], [4.224, 1.833, 15.565], [7.264, 3.471, 16.028], [9.766, 6.165, 15.022], [1.932, 8.054, 12.671]]}, "run_times": ["melt and quench of 2 cells with the learned potential PET-MAD, 64 runs (160 atoms): 1,852 to 6,949 s each on 4 vCPUs (AMD EPYC, Intel Xeon).", "r²SCAN relaxation, 125 runs (160 atoms): 99 to 931 s each on 16 vCPUs (AMD EPYC, Intel Xeon).", "HSE06 single point, 3 runs (160 atoms): 389 to 431 s each on 16 vCPUs (AMD EPYC)."]}